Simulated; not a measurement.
{"formula": "Ti2GaN", "space_group": "P6_3/mmc", "property": "relaxed structure and ground state", "method": {"name": "r²SCAN+D4", "program": "dft", "in_general": "The crystal is relaxed with density functional theory in a plane-wave PAW code, using r²SCAN+D4, with spin. That is r²SCAN, a meta-GGA functional, with the D4 correction for dispersion forces. DFT starts from a learned potential's guess (PET-MAD or PET-OMat) where that lies near the starting structure, and from the starting structure too where the guess goes far. A few collinear magnetic orders are tried wherever a moment survives, and the relaxation keeps the starting symmetry unless such an order lowers it. All this is at 0 K, for perfectly ordered crystals, without zero-point energy, spin–orbit coupling or a Hubbard U. D4 adds an attraction between pairs of atoms, whose strength goes by their elements, their numbers of neighbours and their estimated charges, and a term for triples. For many elements the pairs' strength can change abruptly with the number of neighbours, which put steps of up to 40 meV per atom in the energies of their measured crystals as we scaled the cells. Such steps turned up with Be, Na, Mg, K, Ca, Cr, Mn, Fe, Co, Ni, Rb, Sr, Tc, Ru, Pd, In, Sn, Cs, Ba, Eu, Re, Os, Tl and Pb, though seldom with some of them. Smaller ones, of up to about 7 meV per atom, also turned up with some of the other elements, most often Mo and W."}, "values": {"volume_Å3_per_atom": 12.79, "density_g_per_cm3": 5.83, "formation_energy_eV_per_atom": -1.37, "band_gap_eV": 0.0, "magnetic_order": "none"}, "structure": {"cell": {"a": 2.99, "c": 13.211}, "sites": [["Ti", "4f", "1/3", "2/3", 0.587], ["Ga", "2c", "1/3", "2/3", 0.25], ["N", "2a", 0, 0, 0]], "relaxed_in": "r²SCAN+D4", "starting_structure": "a calculated one from the Materials Project", "before_relaxation": {"space_group": "P6_3/mmc", "cell": {"a": 3.001, "c": 13.27}, "sites": [["Ti", "4f", "1/3", "2/3", 0.5872], ["Ga", "2c", "1/3", "2/3", 0.25], ["N", "2a", 0, 0, 0]]}}, "notes_on_the_results": {"notes": ["Relaxed Ti₂GaN: space group P6_3/mmc, 8 atoms in the primitive cell, 12.79 Å³ per atom, 5.83 g/cm³", "Neighbours: Ti has 3 N at 2.07 Å, 3 Ga at 2.76 Å and 9 Ti (3 at 2.87 and 6 at 2.99 Å). Ga has 6 Ti at 2.76 Å and 6 Ga at 2.99 Å [anticuboctahedron]. N has 6 Ti at 2.07 Å [NTi₆ octahedron].", "Formation energy: −1.370 eV per atom, from ω-Ti (space group P6/mmm; r²SCAN+D4 puts this form 18 meV per atom lower than hcp Ti), α-Ga (space group Cmce) and N₂ molecules.", "Magnetism: no moments. No lower state came from starting with parallel spins.", "Band gap (r²SCAN+D4): none, so it is a metal. The density of states at the Fermi level, averaged over about 0.1 eV, is 0.40 per eV per atom."]}, "run_times": {"this_calculation": ["r²SCAN+D4 single point, 5 runs (8 atoms): from 5 s (432 k-points, light settings) to 9 s (1,156 k-points) on 4 vCPUs (AMD EPYC), summing to 34 s.", "r²SCAN+D4 relaxation (8 atoms, 432 k-points, 5 steps): 10 s on 4 vCPUs (AMD EPYC).", "r²SCAN+D4 relaxation (8 atoms, 1,156 k-points, 4 steps): 6 s on 16 vCPUs (AMD EPYC).", "r²SCAN+D4 single point with band energies (8 atoms, 507 k-points, bands at 174 k-points): 9 s on 4 vCPUs (AMD EPYC).", "Together these used 5.1 vCPU-minutes."]}}